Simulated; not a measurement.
{"formula": "Mg2TeS", "space_group": "I-42d", "property": "second-order optical susceptibility", "method": {"name": "r²SCAN perturbation theory to third order, for the electrons at low frequency with the ions held, on the structure from r²SCAN+rVV10", "program": "The DFT code, with our own scripts for the figures over directions", "known_error": "In our tests on 17 crystals with gaps over 1.5 eV in r²SCAN, a main entry was typically 15% from the one measured with infrared light and at worst 3 times it, in NaNO₂, and small entries were far rougher."}, "notes": ["The response has local fields but no excitons, and keeps r²SCAN's own gap, which is about 3.2 eV on its k-mesh, though a mesh can miss the band edges.", "d is half of χ⁽²⁾, in Voigt's notation with x, y and z along a, b and c. Symmetry, and Kleinman's at low frequency, gives the entries that aren't listed, and all change sign in the inverted crystal.", "A powder's d is Kurtz and Perry's root mean square over orientations, which ignores phase matching. The largest d is a size, without its sign.", "Miller's ratio is the powder's d over the cube of the mean linear susceptibility.", "A direction in square brackets is a lattice vector's.", "The values leave out spin–orbit coupling.", "The remaining notes are on the crystal's structure and ground state.", "The gap in r²SCAN+rVV10 is typically 20 to 30% too narrow, by our tests.", "With spin–orbit coupling a gap in r²SCAN+rVV10 is usually too narrow, so it needn't be nearer the real one than the gap without."], "caution": "The crystal's structure or ground state is in some doubt; see the notes after the results.", "values": {"powder_d_pm_per_V": 3.43, "largest_d_with_pump_and_harmonic_polarised_alike_pm_per_V": 4.69, "light_polarised_for_that_d": "along [221]", "d_pm_per_V": {"d14": -4.06}, "refractive_indices_for_light_polarised": {"across c": 2.124, "along c": 2.13}, "miller_ratio_pm_per_V": 0.079}, "structure": {"cell": {"a": 6.052, "c": 11.97}, "sites": [["Mg", "8d", 0.2935, 0.25, 0.125], ["Te", "4a", 0, 0, 0], ["S", "4b", 0, 0, 0.5]], "relaxed_in": "r²SCAN+rVV10", "starting_structure": "a calculated one from the Alexandria database"}, "ground_state": {"method": "r²SCAN+rVV10", "program": "dft", "energy_above_hull_meV_per_atom": 55, "magnetic_order": "none"}, "notes_on_the_results": {"notes": ["The remaining notes are on the crystal's structure and ground state.", "Learned potentials relaxed some other structures of this formula and put them higher, and DFT didn't calculate them, so one may still be lower."]}, "run_times": {"this_property": ["r²SCAN DFPT Raman tensors and χ⁽²⁾ with their ground state (8 atoms, 3×3×3 k-mesh, 6×6×6 k-mesh for the density and further k-points of its own for the field's response): 80 s on 16 vCPUs (AMD EPYC)."]}}